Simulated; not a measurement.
{"formula": "C10H8Cl3N3OS", "space_group": "P-1", "property": "refractive index and optical absorption", "method": {"name": "r²SCAN+rVV10 by independent particles, moved to HSE06's gap, without excitons, local fields, phonons or spin–orbit coupling", "program": "dft", "known_error": "In our tests on three crystals of molecules or rare-gas atoms the refractive index was 6 to 9% too high, partly because their relaxed cells are denser than the measured ones."}, "notes": ["Local fields, which are strong in a molecule or a molecular ion, would lower the index most along its bonds, and can halve the birefringence, though they hardly changed a carbonate's.", "The onsets rest on HSE06's gap, which is too narrow in such crystals, and leave out excitons, which lower a real edge and so take back much of that error, or reverse it. In our two tests, that gap lay 0.3 and 0.4 eV above the measured edge of absorption.", "Coordinates of k are in the reciprocal axes of the conventional cell."], "caution": "The crystal's structure or ground state is in some doubt; see the notes after the results.", "values": {"refractive_index_at_long_wavelengths": 2.01, "electronic_permittivity": 4.04, "refractive_index_at_589_nm": 2.4, "refractive_index_at_589_nm_by_polarisation": {"at 39° from b": 1.69, "at 24° from c": 2.12, "at 31° from a": 3.14}, "birefringence_at_long_wavelengths": 0.703, "birefringence_at_589_nm": 1.452, "abbe_number": null, "onset_of_direct_absorption_at_1_per_μm_eV": 2.24, "onset_above_band_gap_eV": 0.0, "onset_of_direct_absorption_at_10_per_μm_eV": 2.27, "direct_absorption_at_589_nm_per_μm": 0, "efficiency_of_an_ideal_solar_cell_0.5_μm_thick_by_direct_absorption_percent": 17.2}, "structure": {"cell": {"a": 7.221, "b": 8.501, "c": 9.905, "alpha": 97.64, "beta": 93.18, "gamma": 99.38}, "sites": [["C", "2i", 0.0015, 0.3352, 0.1712], ["C", "2i", 0.0641, 0.7404, 0.9746], ["C", "2i", 0.245, 0.2768, 0.9633], ["C", "2i", 0.2503, 0.3099, 0.3391], ["C", "2i", 0.3203, 0.3545, 0.1066], ["C", "2i", 0.3308, 0.8754, 0.5898], ["C", "2i", 0.345, 0.7861, 0.4645], ["C", "2i", 0.4107, 0.2451, 0.3801], ["C", "2i", 0.48, 0.8572, 0.6843], ["C", "2i", 0.4927, 0.2867, 0.5229], ["H", "2i", 0.0066, 0.4657, 0.1812], ["H", "2i", 0.0828, 0.8726, 0.9837], ["H", "2i", 0.0958, 0.7137, 0.7586], ["H", "2i", 0.1986, 0.7067, 1.0043], ["H", "2i", 0.2355, 0.1457, 0.9542], ["H", "2i", 0.3367, 0.3215, 0.8877], ["H", "2i", 0.332, 0.4861, 0.1146], ["H", "2i", 0.4593, 0.3279, 0.1318], ["O", "2i", 0.0644, 0.3147, 0.9312], ["N", "2i", 0.152, 0.3822, 0.4314], ["N", "2i", 0.188, 0.2977, 0.2044], ["N", "2i", 0.4188, 0.368, 0.6227], ["S", "2i", 0.2201, 0.4201, 0.591], ["Cl", "2i", 0.166, 0.992, 0.628], ["Cl", "2i", 0.2004, 0.7704, 0.3206], ["Cl", "2i", 0.4883, 0.0379, 0.1547]], "relaxed_in": "r²SCAN+rVV10", "starting_structure": "a measured one from the Crystallography Open Database"}, "ground_state": {"method": "r²SCAN+rVV10", "program": "dft", "energy_above_hull_meV_per_atom": 373, "magnetic_order": "none"}, "notes_on_the_results": {"notes": ["Every transition is moved up by 0.58 eV, which makes the least direct gap 2.24 eV, as in HSE06. That is also its band gap.", "The transition across r²SCAN+rVV10's least direct gap, at the zone-boundary point k = (0, 0.5, 0), is weak: its Kane energy 2|p|²/m is 0.62 eV, as a mean over polarisations. The first transition at that point whose mean Kane energy is 1 eV or more lies 1.40 eV higher. But absorption is strong just above that gap, so the transition across the least direct gap doesn't describe the edge.", "Some polarisation reaches 1 per μm at 2.24 eV, and each has done so by 3.60 eV. But they don't all reach it at once until 3.98 eV.", "Up to 9 eV, the mean ε₂, smoothed by 0.1 eV, has peaks of 4.0 at 2.6 eV, 5.8 at 4.3 eV, 0.55 at 5.0 eV and 1.7 at 6.5 eV.", "The mean index rises by 0.0659 from 656 to 486 nm, for an Abbe number of 21.3, which doesn't count, since the crystal absorbs at or near those wavelengths.", "Sunlight (AM1.5G) offers 10.0 mA/cm² above the band gap of 2.24 eV, of which a film 500 nm thick on a mirror, with no reflection at its front, absorbs 9.7. With only the radiative loss of a perfect absorber with that gap, a film's efficiency would be 17.2%.", "The remaining notes are on the crystal's structure and ground state.", "Its volume ends 6% smaller than in the measured structure from which it began. The calculation leaves out thermal and zero-point expansion.", "In our tests on crystals of molecules, so narrow a gap in r²SCAN+rVV10 was typically 25 to 40% narrower than HSE06's, which may itself be too narrow."]}, "run_times": {"this_property": ["HSE06 single point with band energies (52 atoms, 18 k-points, bands at 6 k-points): 52 s on 32 vCPUs (Intel Xeon).", "r²SCAN+rVV10 single point with independent-particle optics (52 atoms, 32 k-points, 8-point k-mesh for the optics, 232 bands, k·p interpolation between the k-points): 67 s on 16 vCPUs (Intel Xeon).", "r²SCAN+rVV10 single point with independent-particle optics (52 atoms, 32 k-points, 1 k-point for the optics, 70 empty bands): 55 s on 16 vCPUs (Intel Xeon).", "Together these used 60 vCPU-minutes."]}}